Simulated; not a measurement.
{"formula": "Hf2W3Si4", "space_group": "P2_1/c", "property": "relaxed structure and formation energy", "method": {"name": "r²SCAN", "program": "our DFT code", "known_error": "On alloys and other crystals with few anions or none in our tests, it missed measured formation enthalpies by 0.05 eV per atom and volumes by 1.5% on average. Its competing phases and elements may have used any of our builds. Put on one zero, their energies agreed within 0.13 meV per atom in nine of ten, but about one magnetic run in fifty ended in another state."}, "notes": ["A learned potential took the relaxation's first steps, and DFT finished it. No distortion of lower symmetry was looked for, except any that an order of spins or orbitals brings, so the crystal may be unstable against one.", "The values with spin–orbit coupling rest on a further run, with no atom moved. All the others leave it out. In our tests on six compounds, our DFT code and VASP differed by 0.01 eV per atom on average in the coupling's effect on the formation energy.", "The hull is built from a list of measured and predicted phases of these elements, in the same method. Most of those were relaxed by a learned potential and then loosely by DFT, which in a few left the potential's cell as it was.", "In our tests the cohesive energies of 22 transition metals missed by 0.4 eV per atom on average, and a compound carries its elements' errors in proportion.", "The states at the Fermi level are averaged over about 0.1 eV.", "A label such as W1 counts that element's sites, in the structure's order.", "The formation energy is relative to hcp Hf, bcc W and diamond Si."], "values": {"formation_energy_eV_per_atom": -0.503, "energy_above_hull_meV_per_atom": 37, "cohesive_energy_eV_per_atom": 6.65, "band_gap_eV": 0.0, "states_at_fermi_level_per_eV_per_atom": 0.51, "unenhanced_sommerfeld_coefficient_mJ_per_K2_per_mol_of_atoms": 1.2, "density_g_per_cm3": 12.25, "volume_Å3_per_atom": 15.38, "magnetic_order": "none", "formation_energy_with_spin_orbit_eV_per_atom": -0.489, "band_gap_with_spin_orbit_eV": 0.0, "states_at_fermi_level_with_spin_orbit_per_eV_per_atom": 0.51, "dimensions_of_bonding": 3, "is_polar": false, "nearest_neighbours_Å": {"Si–Si": 2.46, "W–Si": 2.47, "Hf–Si": 2.69}, "neighbours": {"Hf": "7 Si at 2.69 to 2.89 Å, 8 W at 3.11 to 3.59 Å and 3 Hf (1 at 3.29 and 2 at 3.46 Å)", "W1": "6 Si (2 at 2.58, 2 at 2.61 and 2 at 2.63 Å), 4 W (2 at 2.94 and 2 at 2.99 Å) and 4 Hf at 3.15 Å", "W2": "6 Si at 2.47 to 2.56 Å, 2 W at 2.94 and 2.99 Å and 6 Hf at 3.11 to 3.59 Å [2 more W at 3.48 Å]", "Si1": "1 Si at 2.46 Å, 5 W at 2.52 to 2.61 Å and 3 Hf (1 at 2.72, 1 at 2.75 and 1 at 2.81 Å)", "Si2": "4 W (2 at 2.47, 1 at 2.55 and 1 at 2.63 Å), 1 Si at 2.50 Å and 4 Hf at 2.69 to 2.89 Å"}, "lowest_mixture_of_other_formulas": [{"formula": "HfWSi", "space_group": "Pnma", "share_of_atoms": 0.667, "formation_energy_eV_per_atom": -0.654, "structure_is_from": "the Materials Project"}, {"formula": "WSi2", "space_group": "I4/mmm", "share_of_atoms": 0.333, "formation_energy_eV_per_atom": -0.312, "structure_is_from": "the Materials Project"}], "energy_above_that_mixture_meV_per_atom": 37}, "structure": {"cell": {"a": 6.663, "b": 6.71, "c": 6.554, "beta": 109.17}, "sites": [["Hf", "4e", 0.3094, 0.1681, 0.439], ["W", "2a", 0, 0, 0], ["W", "4e", 0.2572, 0.6622, 0.25], ["Si", "4e", 0.0006, 0.1317, 0.6307], ["Si", "4e", 0.4162, 0.5417, 0.6398]], "relaxed_in": "r²SCAN", "before_relaxation": {"source": "a calculated one from the Alexandria database", "space_group": "P2_1/c", "cell": {"a": 6.688, "b": 6.755, "c": 6.594, "beta": 109.26}, "sites": [["Hf", "4e", 0.3107, 0.1677, 0.4408], ["W", "2a", 0, 0, 0], ["W", "4e", 0.2571, 0.6612, 0.2499], ["Si", "4e", 0.0011, 0.1325, 0.6313], ["Si", "4e", 0.4155, 0.542, 0.6407]]}}, "notes_on_the_results": {"notes": ["Another structure of this formula, one built by analogy with a form of Hf₂Mo₃Si₄, in space group Pnma, lies 20 meV per atom below the crystal. That structure has a formation energy of −0.523 eV per atom and 15.4 Å³ per atom, and is listed with 36 atoms in its primitive cell. On its own mesh of k-points, that structure's gap is zero in r²SCAN.", "No lower state came from starting with parallel or opposed spins."]}, "run_times": {"relaxation_and_ground_state": ["The learned potential PET-MAD, first guess at the structure, which DFT may not use (18 atoms): 11 s on 4 vCPUs (Intel Xeon).", "Our DFT code, r²SCAN single point (18 atoms, 36 k-points, spin-polarised): 32 s on 4 vCPUs (Intel Xeon).", "Our DFT code, r²SCAN single point, 12 runs: from 13 s (18 atoms, 126 k-points, light settings) to 60 s (36 atoms, 72 k-points, spin-polarised, light settings) on 16 vCPUs, summing to 5.3 min.", "Our DFT code, r²SCAN relaxation (18 atoms, 150 k-points, 5 steps): 28 s on 16 vCPUs (Intel Xeon).", "Our DFT code, r²SCAN single point with band energies (18 atoms, 150 k-points, bands at 246 k-points): 37 s on 16 vCPUs (Intel Xeon).", "Our DFT code, r²SCAN single point with density of states (18 atoms, 72 k-points, 576-point k-mesh for the density of states): 20 s on 16 vCPUs (Intel Xeon).", "Our DFT code, r²SCAN+SOC single point with density of states (18 atoms, 72 k-points, 576-point k-mesh for the density of states): 70 s on 16 vCPUs (Intel Xeon).", "Together these used 2.2 vCPU-hours."]}}